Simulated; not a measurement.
{"formula": "Ag3Au2Ge", "space_group": "Imma", "property": "orbital make-up of the electronic states", "method": {"name": "r²SCAN, with Löwdin's projections of the states", "program": "our DFT code", "known_error": "In our tests on 61 crystals, our DFT code and VASP agreed within 0.05 eV on a centre and 1 point on a share nine times in ten, but another choice of orbitals often changes a share by 10 to 60% of itself, and typically moves a centre by 0.1 eV, or by 0.3 for an early metal's d and 0.7 for a metal's p."}, "notes": ["Our DFT code projects the states on free atoms' orbitals, made orthogonal by Löwdin's method, and our own script averages over energy, so counts and shares are approximate.", "A shell's centre is the mean energy of the middle 80% of its filled states, over all its element's atoms, and its marks are the means around their 10% and 90% points. Its count includes its share of the bonds, so a formally empty shell has one too.", "Energies are from the Fermi level, and states are counted down to −12 eV, or −17 for Ge 4s and Ge 4p. A shell may have gaps between its marks, so its centre is a mean and needn't be a level. Weight in a distant band can pull a mark far out, and the centre too.", "Densities of states are of both spins, and are converged to about 5%, except beside narrow peaks and in dips. Those at the Fermi level are averaged over about 0.1 eV, so beside a steep edge they take in its tail.", "These states are calculated without spin–orbit coupling, which would split Au 5d."], "caution": "Some of these results are doubtful; see the notes after them.", "values": {"filled_shells": {"Ag 4d": {"electrons_per_atom": 9.8, "centre_eV": -4.79, "lower_mark_eV": -6.2, "upper_mark_eV": -3.3}, "Au 5d": {"electrons_per_atom": 9.7, "centre_eV": -4.74, "lower_mark_eV": -6.4, "upper_mark_eV": -3.1}, "Ge 4s": {"electrons_per_atom": 1.7, "centre_eV": -8.79, "lower_mark_eV": -11.2, "upper_mark_eV": -2.1}, "Ge 4p": {"electrons_per_atom": 3.1, "centre_eV": -3.93, "lower_mark_eV": -7.1, "upper_mark_eV": -0.6}}, "states_at_the_fermi_level_per_eV_per_atom": 0.29, "mean_states_per_eV_per_atom_in_ranges_from_the_fermi_level": {"−1.5 to 0 eV": 0.29, "−0.3 to 0 eV": 0.27, "0 to 0.3 eV": 0.29, "0 to 1.5 eV": 0.27}, "shares_at_the_fermi_level_percent": {"Ge 4p": 28, "Au 5d": 11, "Ag 4d": 7, "Ge 4s": 6, "the rest": 47}, "states_at_the_fermi_level_per_eV_per_atom_of_its_element": {"Ag 4d": 0.043, "Au 5d": 0.1, "Ge 4s": 0.1, "Ge 4p": 0.49}}, "structure": {"cell": {"a": 5.806, "b": 14.57, "c": 5.078}, "sites": [["Ag", "4e", 0, 0.25, 0.0772], ["Ag", "8h", 0, 0.0601, 0.2495], ["Au", "8g", 0.25, 0.6083, 0.25], ["Ge", "4e", 0, 0.25, 0.5672]], "relaxed_in": "r²SCAN", "starting_structure": "a calculated one from the Alexandria database"}, "ground_state": {"method": "r²SCAN", "program": "our DFT code", "energy_above_hull_meV_per_atom": 131, "magnetic_order": "none"}, "notes_on_the_results": {"notes": ["Within 1.5 eV of the Fermi level the density of states, per eV and atom and averaged over about 0.1 eV, is highest (0.35) at −1.30 eV. Within 1.5 eV of the Fermi level it is lowest (0.24) at +0.60 eV.", "The rest of the states lies in shells that aren't named, such as most elements' outer s, or in no orbital, as between the atoms. At the Fermi level it is so large that the named shells are a poor description. Most metals' empty p shells aren't projected on, so their neighbours' counts and shares take in part of that weight."]}, "run_times": {"this_property": ["Our DFT code, r²SCAN single point with density of states (12 atoms, 8×8×8 k-mesh, 14×14×14 k-mesh for the density of states): 1.7 min on 16 vCPUs (Intel Xeon)."]}}